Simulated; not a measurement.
{"formula": "Cs2AgMg2F7", "space_group": "I4/mmm", "property": "relaxed structure and formation energy", "method": {"name": "r²SCAN", "program": "dft", "known_error": "On oxides and halides in our tests, it missed measured formation enthalpies by 0.07 eV per atom and volumes by 1% on average. Its competing phases and elements may have used any of our builds. Put on one zero, their energies agreed within 0.13 meV per atom in nine of ten, but about one magnetic run in fifty ended in another state."}, "notes": ["A learned potential took the relaxation's first steps, and DFT finished it. No distortion of lower symmetry was looked for, except any that an order of spins or orbitals brings, so the crystal may be unstable against one.", "The hull is built from a list of measured and predicted phases of these elements, in the same method. Most of those were relaxed by a learned potential and then loosely by DFT, which in a few left the potential's cell as it was.", "In our tests the cohesive energies of 22 transition metals missed by 0.4 eV per atom on average, and a compound carries its elements' errors in proportion.", "A label such as F1 counts that element's sites, in the structure's order.", "The formation energy is relative to bcc Cs, fcc Ag, hcp Mg and F₂ molecules.", "Our list of phases has no other structure of this formula, so none was compared.", "r²SCAN puts Cu's and Ag's filled d levels too high, so such a compound's gap is typically 1 to 2 eV too narrow, and can close."], "structure": {"cell": {"a": 4.065, "c": 22.686}, "sites": [["Cs", "4e", 0, 0, 0.184], ["Ag", "2a", 0, 0, 0], ["Mg", "4e", 0, 0, 0.4155], ["F", "2b", 0, 0, 0.5], ["F", "4e", 0, 0, 0.3279], ["F", "8g", 0, 0.5, 0.0836]], "relaxed_in": "r²SCAN", "before_relaxation": {"source": "a calculated one from the Alexandria database", "space_group": "I4/mmm", "cell": {"a": 4.133, "c": 23.077}, "sites": [["Cs", "4e", 0, 0, 0.183], ["Ag", "2a", 0, 0, 0], ["Mg", "4e", 0, 0, 0.4153], ["F", "2b", 0, 0, 0.5], ["F", "4e", 0, 0, 0.3277], ["F", "8g", 0, 0.5, 0.0839]]}}, "values": {"formation_energy_eV_per_atom": -3.085, "energy_above_hull_meV_per_atom": 30, "cohesive_energy_eV_per_atom": 4.24, "band_gap_eV": 3.96, "gap_is_direct": false, "least_direct_gap_eV": 4.03, "density_g_per_cm3": 4.92, "volume_Å3_per_atom": 15.62, "magnetic_order": "none", "dimensions_of_bonding": 3, "is_polar": false, "nearest_neighbours_Å": {"Mg–F": 1.92, "Ag–F": 2.78, "Cs–F": 2.89}, "neighbours": {"Cs": "9 F (4 at 2.89, 4 at 3.05 and 1 at 3.26 Å)", "Ag": "12 F (8 at 2.78 and 4 at 2.87 Å) [AgF₁₂ cuboctahedron]", "Mg": "6 F (1 at 1.92, 1 at 1.99 and 4 at 2.03 Å) [MgF₆ octahedron]", "F1": "2 Mg at 1.92 Å (180° apart) and 4 Ag at 2.87 Å", "F2": "1 Mg at 1.99 Å and 5 Cs (4 at 2.89 and 1 at 3.26 Å)", "F3": "2 Mg at 2.03 Å (179° apart), 2 Ag at 2.78 Å and 2 Cs at 3.05 Å"}, "shortest_distances_of_other_pairs_Å": {"Ag–Mg": 3.46, "Cs–Mg": 3.66, "Mg–Mg": 3.83}, "lowest_mixture_of_other_formulas": [{"formula": "Cs4Mg3F10", "space_group": "Cmce", "share_of_atoms": 0.682, "formation_energy_eV_per_atom": -3.444, "structure_is_from": "the Materials Project"}, {"formula": "AgMgF3", "space_group": "R-3c", "share_of_atoms": 0.232, "formation_energy_eV_per_atom": -2.775, "structure_is_from": "the Materials Project"}, {"formula": "Ag5F4", "space_group": "C2/m", "share_of_atoms": 0.056, "formation_energy_eV_per_atom": -1.064, "structure_is_from": "our own calculations"}, {"formula": "CsAgF3", "space_group": "I4/mcm", "share_of_atoms": 0.031, "formation_energy_eV_per_atom": -2.085, "structure_is_from": "the Materials Project"}], "energy_above_that_mixture_meV_per_atom": 30}, "notes_on_the_results": {"notes": ["Through its 12 F, Ag shares faces with 4 Ag and 8 Mg, and corners with 4 Ag. Through its 6 F, Mg shares faces with 4 Ag, and corners with 5 Mg (Mg–F–Mg 179 to 180°). That count leaves out Cs.", "No moments survive from a start with parallel spins.", "The band gap is indirect, from the zone-boundary point k = (0.5, 0, 0.5) to Γ. The least direct gap lies at Γ. Here k is in the reciprocal axes of the conventional cell."]}, "run_times": {"relaxation_and_ground_state": ["The learned potential PET-MAD, first guess at the structure, which DFT may not use (12 atoms): 13 s on 4 vCPUs (Intel Xeon).", "r²SCAN single point, 2 runs (12 atoms): 10 s (49 k-points, spin-polarised) and 12 s (243 k-points) on 4 vCPUs (Intel Xeon).", "r²SCAN relaxation (12 atoms, 49 k-points, 4 steps): 8 s on 4 vCPUs (Intel Xeon).", "r²SCAN single point with band energies, 2 runs (12 atoms, 49 k-points): 7 s (bands at 22 k-points) and 13 s (bands at 52 k-points) on 4 vCPUs (Intel Xeon).", "Together these used 4.2 vCPU-minutes."]}}